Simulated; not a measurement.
{"formula": "LaPtGe", "space_group": "I4_1md", "property": "surface energy and work function", "of": {"face": "(0 0 1)", "terminations": ["half a plane of La, with Ge at 1.21 Å beneath it as cut", "half a plane of La, with Pt at 1.29 Å beneath it as cut"]}, "method": {"name": "r²SCAN on a slab", "program": "dft", "known_error": "In our r²SCAN tests, work functions were 0.2 eV too low on average and up to 0.7 (37 faces of 16 crystals), and five elements' mean surface energies within 21% of measurement; compounds' are untested."}, "notes": ["The surface stress is rough: in our test on one face of a metal, it went from 0.8 to 1.9 N/m with the mesh and the thickness.", "The cut leaves half of one plane on each side, and a face that ends in a whole plane can have very different values.", "The cut breaks 16.3 La–Ge (3.27 to 3.33 Å), 16.3 La–Pt (3.28 to 3.29 Å) and 5.4 Pt–Ge (2.50 Å) bonds per nm², for the two new faces together.", "The slab's two sides differ, so its energy and stress are their means, and any pair of numbers is in the order of the terminations.", "The slab is bare and stoichiometric. A learned potential (PET-OMat) chose its cut and starting positions, from which r²SCAN relaxed it, with its middle held. A reconstruction may have been missed, and no other thickness was tried.", "The values leave out spin–orbit coupling."], "values": {"mean_surface_energy_J_per_m2": 1.49, "work_function_eV": [2.53, 2.52], "mean_tensile_surface_stress_averaged_over_directions_N_per_m": -0.2, "outer_atoms_move_out_from_slab_middle_A": [{"La": -0.37}, {"La": -0.45}]}, "structure": {"cell": {"a": 4.289, "c": 15.044}, "sites": [["La", "4a", 0, 0, 0], ["Pt", "4a", 0, 0, 0.4146], ["Ge", "4a", 0, 0, 0.5808]], "relaxed_in": "r²SCAN", "starting_structure": "a calculated one from the Materials Project", "slab": {"atoms": 24, "thickness_A": 15.0, "surface_cell": {"a": 4.29, "b": 8.58, "gamma": 90.0}}}, "ground_state": {"method": "r²SCAN", "program": "dft", "energy_above_hull_meV_per_atom": 0, "magnetic_order": "none"}, "notes_on_the_results": {"notes": ["Another cut of this face gives 1.41 J/m², as the mean of its two sides."]}, "run_times": {"this_property": ["The learned potential PET-OMat, first guess at the structure, which DFT may not use (6 atoms): 8 s on 4 vCPUs (AMD EPYC).", "The learned potential PET-OMat, screening and relaxations of candidate slabs, 3 runs (at most 112 atoms): from 35 s (1 face) to 1.7 min (12 faces) on 16 vCPUs, summing to 3.1 min.", "r²SCAN relaxation in a fixed cell, 5 runs (cell with vacuum): from 15 s (12 atoms, 81 k-points, 4 steps) to 5.5 min (48 atoms, 25 k-points, 6 steps) on 16 vCPUs (AMD EPYC), summing to 10 min.", "r²SCAN single point, 7 runs: from 20 s (12 atoms, 169 k-points, cell with vacuum) to 4.4 min (48 atoms, 49 k-points, cell with vacuum) on 16 vCPUs (AMD EPYC), summing to 11 min.", "r²SCAN single point, 3 runs (6 atoms): from 94 s (1,521 k-points) to 2.9 min (1,512 k-points) on 4 vCPUs (AMD EPYC), summing to 7.2 min.", "Together these used 7.0 vCPU-hours.", "These runs were for 5 cuts of its faces together."]}}